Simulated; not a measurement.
{"formula": "MgGaAlTe2Se2", "space_group": "C2", "property": "band gap under pressure", "method": {"name": "r²SCAN+rVV10, from cells of slightly less and more volume with the shape and atoms relaxed, at 0 K", "program": "dft", "known_error": "In our tests of r²SCAN on nine mostly stiff crystals without moments, the gap's dE/d ln V was on average 1.0 eV from the measured one and its dE/dP 7 meV per GPa, though a soft crystal's error per GPa can be many times that."}, "notes": ["The slopes leave out spin–orbit coupling, which can change them.", "The remaining notes are on the crystal's structure and ground state.", "The gap in r²SCAN+rVV10 is typically 20 to 30% too narrow, by our tests.", "With spin–orbit coupling a gap in r²SCAN+rVV10 is usually too narrow, so it needn't be nearer the real one than the gap without."], "caution": "Some of these results are doubtful; see the notes after them.", "structure": {"cell": {"a": 8.348, "b": 11.104, "c": 5.912, "beta": 133.16}, "sites": [["Mg", "2a", 0, 0, 0], ["Ga", "2a", 0, 0.4888, 0], ["Al", "2b", 0, 0.7265, 0.5], ["Te", "4c", 0.2255, 0.3485, 0.4847], ["Se", "4c", 0.2275, 0.6212, 0.9876]], "relaxed_in": "r²SCAN+rVV10", "starting_structure": "a calculated one from the Open Quantum Materials Database"}, "values": {"gap_slope_with_pressure_meV_per_GPa": null, "gap_slope_with_log_volume_eV": null, "least_direct_gap_slope_with_log_volume_eV": null, "hydrostatic_bulk_modulus_GPa": 36.3}, "ground_state": {"method": "r²SCAN+rVV10", "program": "dft", "energy_above_hull_meV_per_atom": 45, "band_gap_eV": 2.04, "band_gap_with_spin_orbit_eV": 1.9, "magnetic_order": "none"}, "notes_on_the_results": {"notes": ["With 2% less and more volume (steps of 0.02 in ln V), and the shape and atoms relaxed, the pressure changes by +0.76 and −0.69 GPa, which is a bulk modulus of 36.3 GPa. Each 1% of volume changes a by 0.27%, b by 0.34% and c by 0.33%, and the angles too.", "The r²SCAN+rVV10 gap changes by +18 meV when squeezed and by −26 meV when stretched. Those make no single slope. The squeezed side alone gives a dE/d ln V of −0.89 eV and the stretched side −1.29, and neither counts as a result.", "The least direct gap changes by +34 meV when squeezed and by −44 meV when stretched. Those make no single slope. The squeezed side alone gives a dE/d ln V of −1.70 eV and the stretched side −2.22, and neither counts as a result."]}, "run_times": {"this_property": ["r²SCAN+rVV10 relaxation in a fixed cell, 9 runs (7 atoms, 200 k-points): from 7 s (1 step) to 47 s (5 steps) on 16 vCPUs, summing to 4.3 min.", "r²SCAN+rVV10 single point with band energies, 3 runs (7 atoms, 48 k-points, bands at 51 k-points): 21 to 29 s each on 4 vCPUs (Intel Xeon), summing to 79 s.", "Together these used 74 vCPU-minutes."]}}